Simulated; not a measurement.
{"formula": "CoNiZn2", "space_group": "P4/mmm", "property": "magnetic ground state among collinear orders", "method": {"name": "r²SCAN", "program": "dft", "known_error": "On metals of V to Ni other than oxides and halides in our tests, it told rightly whether a magnet has a net moment or is an antiferromagnet in 82 of 96, made strong magnets' net moments 14% too large on average, and gave moments to 13 of 22 that have no magnetic order. Its competing phases and elements may have used any of our builds. Put on one zero, their energies agreed within 0.13 meV per atom in nine of ten, but about one magnetic run in fifty ended in another state."}, "notes": ["The moments are spins alone, and a site's is that within a sphere whose radius is about 0.4 of its atom's shortest bond.", "Moments that are too large can reverse the polarisation's sign, as they do in iron.", "r²SCAN puts the magnetic metals Cr, Fe and Co too low in energy beside many of their compounds, so one that has been made can seem unstable, most of all where that element is among its competing phases.", "In our tests r²SCAN made most magnetic metals' net moments too large, a few by over half. A weak moment can be several times too large, and even a large one may not be real."], "caution": "Some of these results are doubtful; see the notes after them.", "structure": {"cell": {"a": 2.686, "c": 6.583}, "sites": [["Co", "1a", 0, 0, 0], ["Ni", "1b", 0, 0, 0.5], ["Zn", "2h", 0.5, 0.5, 0.2581]], "relaxed_in": "r²SCAN", "starting_structure": "a calculated one from the Alexandria database"}, "values": {"magnetic_order": "ferromagnetic", "kind_of_order_is_decided_in_this_method": true, "net_moment_μB_per_formula_unit": 1.49, "magnetisation_T": 0.37, "site_moments_μB": {"Co": 1.64, "Ni": -0.05}, "spin_polarisation_at_fermi_level_percent": -13, "list_of_orders": [{"order": "parallel spins", "energy_meV_per_magnetic_atom": 0}, {"order": "spins opposed in none of the Co–Co pairs at 2.69 Å, none at 3.80 Å and all at 6.57 Å", "energy_meV_per_magnetic_atom": 14.1}, {"order": "spins opposed in 1/4 of the Co–Co pairs at 2.69 Å, half at 3.80 Å and none at 6.57 Å", "energy_meV_per_magnetic_atom": 44}, {"order": "spins opposed in half of the Co–Co pairs at 2.69 Å, half at 3.80 Å and none at 6.57 Å", "energy_meV_per_magnetic_atom": 58}, {"order": "spins opposed in all of the Co–Co pairs at 2.69 Å, none at 3.80 Å and none at 6.57 Å", "energy_meV_per_magnetic_atom": 75}]}, "ground_state": {"method": "r²SCAN", "program": "dft", "energy_above_hull_meV_per_atom": 45}, "notes_on_the_results": {"notes": ["By their coarse meshes of k-points, the list's energies can be several meV off.", "The polarisation is averaged over about 0.1 eV, and is negative since it favours the minority spin.", "The crystal's relaxation moved far from the starting structure.", "This is the lowest state found from 13 collinear starts. The list's distances and energies, per Co, are from rougher runs with fewer k-points, on the structure relaxed from parallel spins. With the two compared states relaxed and with the full k-points, the best other state lies 12.9 meV per Co higher. The list leaves out further states, from +108 up."]}}